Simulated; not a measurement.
{"formula": "PrNd4N5", "space_group": "I4", "property": "band gap", "method": {"name": "HSE06, without phonons or spin–orbit coupling", "program": "our DFT code", "known_error": "In our tests on six semiconductors with 4f electrons in the core, HSE06's gap was narrower than the measured one, mostly an edge of absorption, by 0.35 eV on average and by up to 0.6."}, "notes": ["HSE06's band edges were sought on its k-mesh, at points where the ground state's bands lie at or near their edges, and where its own levels pointed to a narrower gap. So a place that symmetry doesn't fix is usually taken from those bands, and is only rough.", "Real 4f levels can lie within the gap, and absorb light below it.", "Coordinates of k are in the reciprocal axes of the conventional cell.", "The remaining notes are on the crystal's structure and ground state.", "Pr and Nd are calculated as trivalent, with their 4f electrons held in the core, so those moments and levels are left out. Their PAW files are pslibrary's, regenerated with an added f projector that was set by agreement with VASP."], "structure": {"cell": {"a": 8.153, "c": 5.195}, "sites": [["Pr", "2a", 0, 0, 0], ["Nd", "8c", 0.0998, 0.3004, 0.4993], ["N", "2a", 0, 0, 0.5153], ["N", "8c", 0.1006, 0.3017, 0.0184]], "relaxed_in": "r²SCAN", "starting_structure": "a calculated one from the Alexandria database"}, "values": {"band_gap_eV": 0.64, "gap_type": "indirect", "valence_top_at": "near k = (0.06, 0.04, 0)", "conduction_bottom_at": "zone-boundary point k = (1, 0, 0)", "least_direct_gap_eV": 0.71, "least_direct_gap_at": "zone-boundary point k = (1, 0, 0)"}, "ground_state": {"method": "r²SCAN", "program": "our DFT code", "energy_above_hull_meV_per_atom": 0, "band_gap_eV": 0.18, "magnetic_order_without_4f_moments": "none"}, "run_times": {"this_property": ["Our DFT code, HSE06 single point with band energies, 2 runs (10 atoms, 6×6×6 k-mesh): 2.8 min (bands at 3 k-points) and 5.4 min (bands at 5 k-points) on 16 vCPUs (AMD EPYC)."]}}